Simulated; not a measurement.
{"formula": "BaGa2SiS6", "space_group": "P1", "property": "dielectric response", "method": {"name": "r²SCAN perturbation theory, at 0 K", "program": "dft", "known_error": "In our tests against measurements, in r²SCAN, electronic permittivities of main-group and closed-shell compounds were typically 4% too high (65 crystals), and static ones under 20 were 4% off (85, mostly measured at room temperature)."}, "notes": ["The indices and the reflectance, at normal incidence, hold well below the gap and above the vibrations, and the polarisability is by Clausius and Mossotti's relation. A single permittivity is a mean over directions, and the single index and the reflectance follow from the mean electronic permittivity. The principal indices are listed lowest first, and the birefringence is their spread.", "Tensors have x along a and y in the plane of a and b, and a Born tensor is that of the atom at its site's listed position, with a row for each direction of the field. An element's sites are numbered in the structure's order.", "The listed frequencies are harmonic, at Γ and transverse, with each degenerate set given once. Stability away from Γ wasn't calculated.", "The static permittivity is for a cell that keeps its shape, so it leaves out any part from a piezoelectric strain.", "The remaining notes are on the crystal's structure and ground state.", "The gap in r²SCAN is typically 20 to 30% too narrow, by our tests."], "caution": "Some of these results are doubtful; see the notes after them.", "values": {"static_permittivity": 12.2, "electronic_permittivity": 5.09, "ionic_permittivity": 7.1, "refractive_index": 2.26, "principal_refractive_indices": [2.234, 2.237, 2.294], "birefringence": 0.06, "reflectance_below_the_gap": 0.149, "electronic_polarisability_Å3_per_formula_unit": 32.0, "static_permittivity_tensor": [[12.1, 0.4, 0.1], [0.4, 12.9, 1.0], [0.1, 1.0, 11.5]], "electronic_permittivity_tensor": [[5.03, 0.06, 0.05], [0.06, 5.14, 0.12], [0.05, 0.12, 5.09]], "born_charges_e": [{"site": "Ba", "mean": 2.98, "tensor": [[2.98, 0.05, 0.16], [-0.04, 2.97, 0.14], [0.13, 0.03, 2.99]]}, {"site": "Ga1", "mean": 2.56, "tensor": [[2.34, -0.08, 0.01], [0.34, 2.9, 0.46], [-0.16, -0.5, 2.44]]}, {"site": "Ga2", "mean": 2.61, "tensor": [[2.58, -0.22, -0.56], [0.17, 2.33, -0.18], [0.3, 0.47, 2.92]]}, {"site": "Si", "mean": 2.75, "tensor": [[3.0, 0.5, 0.66], [-0.56, 2.71, -0.29], [-0.22, 0.25, 2.53]]}, {"site": "S1", "mean": -1.83, "tensor": [[-2.19, -0.63, -0.39], [-0.4, -1.68, -0.24], [-0.38, -0.39, -1.63]]}, {"site": "S2", "mean": -1.83, "tensor": [[-1.38, -0.03, -0.26], [0.19, -2.39, -0.45], [-0.06, -0.43, -1.7]]}, {"site": "S3", "mean": -1.77, "tensor": [[-1.6, 0.36, -0.11], [0.4, -2.11, 0.47], [0.03, 0.36, -1.59]]}, {"site": "S4", "mean": -1.89, "tensor": [[-1.6, -0.15, -0.08], [-0.29, -1.49, -0.26], [-0.26, -0.14, -2.59]]}, {"site": "S5", "mean": -1.73, "tensor": [[-2.43, 0.26, 0.31], [0.33, -1.4, -0.09], [0.33, -0.13, -1.38]]}, {"site": "S6", "mean": -1.84, "tensor": [[-1.71, -0.05, 0.26], [-0.12, -1.82, 0.44], [0.29, 0.5, -1.98]]}], "infrared_active_frequencies_cm-1": [58, 58, 66, 107, 113, 128, 131, 139, 148, 161, 166, 179, 193, 222, 225, 309, 321, 332, 333, 345, 362, 372, 376, 403, 502, 526, 539], "permittivity_that_each_adds": [1.74, 1.39, 1.2, 0.06, 0.07, 0.01, 0.26, 0.08, 0.04, 0.31, 0.16, 0.28, 0.19, 0.01, 0.05, 0.03, 0.18, 0.05, 0.21, 0.14, 0.06, 0.09, 0.11, 0.01, 0.13, 0.14, 0.09], "other_optical_frequencies_cm-1": [], "highest_polar_longitudinal_frequency_cm-1": 556}, "structure": {"cell": {"a": 6.167, "b": 6.251, "c": 6.412, "alpha": 99.25, "beta": 104.03, "gamma": 98.06}, "sites": [["Ba", "1a", 0, 0, 0], ["Ga", "1a", 0.5269, 0.3882, 0.8246], ["Ga", "1a", 0.7881, 0.527, 0.418], ["Si", "1a", 0.3709, 0.8157, 0.5566], ["S", "1a", 0.1132, 0.5954, 0.2998], ["S", "1a", 0.2443, 0.1177, 0.5805], ["S", "1a", 0.4237, 0.7284, 0.8695], ["S", "1a", 0.5669, 0.2587, 0.1388], ["S", "1a", 0.6794, 0.8636, 0.4655], ["S", "1a", 0.8668, 0.4395, 0.7527]], "relaxed_in": "r²SCAN", "starting_structure": "a calculated one from the Materials Project"}, "ground_state": {"method": "r²SCAN", "program": "dft", "energy_above_hull_meV_per_atom": 0, "magnetic_order": "none"}, "notes_on_the_results": {"notes": ["The k-mesh may be coarse for the vibrations. It wasn't refined further, since a small error in their forces would change the static permittivity by under 4%.", "Of the 7.10 that the ions add to the mean permittivity, 1.74 comes from the vibration at 58 cm⁻¹ (kinetic energy 72% Ba and 15% S), 1.39 from that at 58 cm⁻¹ (71% Ba, 13% Ga and 13% S) and 1.20 from that at 66 cm⁻¹ (69% Ba, 17% Ga and 13% S). The polar vibrations' mean frequency, weighted by what each adds and taken over inverse squares, is 75 cm⁻¹.", "The lowest optical vibration's kinetic energy is 72% Ba and 15% S, and the highest one's 63% Si and 36% S."]}, "run_times": {"this_property": ["r²SCAN DFPT Γ-point phonons, permittivity and Born charges with their ground state (10 atoms, 48 k-points, further k-points of its own for the field's response): 99 s on 4 vCPUs (Intel Xeon 6975P-C)."]}}